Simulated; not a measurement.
{"formula": "Sr8Rh5", "space_group": "Pm-3m", "property": "phonon-limited electrical resistivity", "method": {"name": "An attempt at harmonic phonons and their coupling to the electrons by linear response in r²SCAN, without spin–orbit coupling", "program": "dft", "known_error": "In our tests, several metals that have been made had an imaginary phonon in PBEsol, and of the 48 that didn't, three had one in r²SCAN."}, "values": {"resistivity_300K_microohm_cm": null}, "structure": {"cell": {"a": 7.251}, "sites": [["Sr", "8g", 0.2517, 0.2517, 0.2517], ["Rh", "1a", 0, 0, 0], ["Rh", "1b", 0.5, 0.5, 0.5], ["Rh", "3c", 0, 0.5, 0.5]], "relaxed_in": "r²SCAN", "starting_structure": "a calculated one from the Materials Project"}, "ground_state": {"method": "r²SCAN", "program": "dft", "energy_above_hull_meV_per_atom": 113, "magnetic_order": "none"}, "notes_on_the_results": {"notes": ["No value is given. In r²SCAN it has an imaginary harmonic phonon, of 1.8i meV at Γ, which is small enough to be an error of the meshes or the functional. Over the two modes of that frequency, Sr has 100% of the atoms' mean square displacement. Of the mean square motion between Sr and its nearest neighbours (Rh), 27% is along the bonds and the rest across them. There were 2 runs, in which the phonons' mesh, the k-points and the Fermi surface's mesh stood for supercells of the following widths. At 13, 38 and 100 Å, a calculated phonon was imaginary, at 1.8i meV. At 13, 50 and 100 Å, the same happened."]}, "run_times": {"this_property": ["r²SCAN single point, 2 runs (13 atoms): 11 s (32 k-points) and 19 s (256 k-points) on 4 vCPUs (Intel Xeon).", "r²SCAN relaxation (13 atoms, 5×5×5 k-mesh, 2 steps): 6 s on 16 vCPUs (Intel Xeon).", "r²SCAN DFPT electron–phonon coupling with its ground state, Boltzmann resistivity and Eliashberg equations, completed despite an imaginary phonon, 2 runs (13 atoms, 4-point q-mesh, 2,048-point fine k- and q-mesh): 29 min (256 k-points) and 39 min (108 k-points) on 60 vCPUs (Intel Xeon).", "Together these used 68 vCPU-hours."]}}